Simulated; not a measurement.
{"formula": "NH4CN7", "space_group": "P2_1", "property": "refractive index and optical absorption", "method": {"name": "r²SCAN+rVV10 by independent particles, moved to HSE06's gap, without excitons, local fields, phonons or spin–orbit coupling", "program": "dft", "known_error": "In our tests on three crystals of molecules or rare-gas atoms the refractive index was 6 to 9% too high, partly because their relaxed cells are denser than the measured ones."}, "notes": ["Local fields, which are strong in a molecule or a molecular ion, would lower the index most along its bonds, and can halve the birefringence.", "The onsets rest on HSE06's gap, which is too narrow in such crystals, and leave out excitons, which lower a real edge and so take back much of that error, or reverse it. In our two tests, that gap lay 0.3 and 0.4 eV above the measured edge of absorption.", "Coordinates of k are in the reciprocal axes of the conventional cell.", "The remaining notes are on the crystal's structure and ground state.", "In a crystal of molecules, the gap in r²SCAN+rVV10 was typically 35 to 45% narrower than by G₀W₀ in our tests."], "structure": {"cell": {"a": 3.695, "b": 6.914, "c": 9.856, "beta": 100.37}, "sites": [["C", "2a", 0.0405, 0, 0.2218], ["H", "2a", 0.3569, 0.8019, 0.6493], ["H", "2a", 0.2983, 0.4374, 0.2669], ["H", "2a", 0.3387, 0.047, 0.6404], ["H", "2a", 0.3597, 0.4245, 0.4406], ["N", "2a", 0.0579, 0.8076, 0.2265], ["N", "2a", 0.0579, 0.2644, 0.6561], ["N", "2a", 0.0805, 0.5768, 0.6703], ["N", "2a", 0.1348, 0.1179, 0.1191], ["N", "2a", 0.1407, 0.4228, 0.5953], ["N", "2a", 0.2574, 0.0351, 0.0265], ["N", "2a", 0.3729, 0.9807, 0.9351], ["N", "2a", 0.4892, 0.4269, 0.3549]], "relaxed_in": "r²SCAN+rVV10", "starting_structure": "a measured one from the Crystallography Open Database"}, "values": {"refractive_index_at_long_wavelengths": 1.78, "electronic_permittivity": 3.18, "refractive_index_at_589_nm": 1.82, "refractive_index_at_589_nm_by_polarisation": {"at 33° from a": 1.47, "along b": 1.77, "at 22° from c": 2.16}, "birefringence_at_long_wavelengths": 0.624, "birefringence_at_589_nm": 0.684, "abbe_number": 28, "onset_of_direct_absorption_at_1_per_μm_eV": 4.81, "onset_above_band_gap_eV": 0.06, "onset_of_direct_absorption_at_10_per_μm_eV": 5.59, "direct_absorption_at_589_nm_per_μm": 0, "efficiency_of_an_ideal_solar_cell_0.5_μm_thick_by_direct_absorption_percent": 0.0}, "ground_state": {"method": "r²SCAN+rVV10", "program": "dft", "energy_above_hull_meV_per_atom": 311, "magnetic_order": "none"}, "notes_on_the_results": {"notes": ["Every transition is moved up by 0.99 eV, which makes the least direct gap 4.77 eV, as in HSE06. That is also its band gap, to within 0.02 eV.", "The transition across r²SCAN+rVV10's least direct gap, at the zone-boundary point k = (0.5, 0, 0), is weak: its Kane energy 2|p|²/m is 0.02 eV, as a mean over polarisations. The first transition at that point whose mean Kane energy is 1 eV or more lies 0.94 eV higher.", "Some polarisation reaches 1 per μm at 4.77 eV, and at 4.90 eV all of them do, a spread of 0.13 eV. The first polarisation lies at 43° from c and the last at 19° from a, 76° apart.", "Up to 12 eV, the mean ε₂, smoothed by 0.1 eV, has 5 peaks, of which the lowest in energy and the most prominent are 10 at 5.7 eV, 4.0 at 6.1 eV, 7.6 at 7.7 eV and 2.1 at 9.9 eV.", "The remaining notes are on the crystal's structure and ground state.", "Its volume ends 6% smaller than in the measured structure from which it began. The calculation leaves out thermal and zero-point expansion."]}, "run_times": {"this_property": ["HSE06 single point with band energies (26 atoms, 30 k-points, bands at 7 k-points): 21 s on 16 vCPUs (AMD EPYC).", "r²SCAN+rVV10 single point with independent-particle optics (26 atoms, 72 k-points, 36-point k-mesh for the optics, 110 bands, k·p interpolation between the k-points): 17 s on 16 vCPUs (AMD EPYC).", "r²SCAN+rVV10 single point with independent-particle optics (26 atoms, 72 k-points, 1 k-point for the optics, 40 empty bands): 17 s on 16 vCPUs (AMD EPYC).", "Together these used 15 vCPU-minutes."]}}